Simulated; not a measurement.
{"formula": "SrZn(OH)4·H2O", "space_group": "P-1", "property": "Bader charges", "method": {"name": "r²SCAN, with Bader's analysis of the density", "program": "our DFT code", "known_error": "In our tests on over 100 crystals, our DFT code's and VASP's mean charges of an element differed by 0.01 e in the median, and by about 0.3 e at most, in perchlorates, where our DFT code's match a calculation with all the electrons."}, "notes": ["Sites are numbered by element in the order of the structure's list, and are given only where an element's atoms differ by 0.05 e or more.", "A Bader charge is not an oxidation state: in a salt it's usually smaller, and in an alloy it also counts how the atoms share the space.", "Our own script averages the atoms' charges, and gives any maximum of the density on a bond between two like atoms of a non-metal or metalloid to those atoms.", "The remaining notes are on the crystal's structure and ground state.", "The gap in r²SCAN is typically 20 to 30% too narrow, by our tests."], "structure": {"cell": {"a": 6.166, "b": 6.324, "c": 7.764, "alpha": 74.98, "beta": 65.69, "gamma": 71.86}, "sites": [["Sr", "2i", 0.058, 0.4071, 0.2523], ["Zn", "2i", 0.4049, 0.7608, 0.23], ["O", "2i", 0.1771, 0.7861, 0.106], ["O", "2i", 0.1829, 0.8961, 0.7098], ["O", "2i", 0.247, 0.3256, 0.9091], ["O", "2i", 0.2805, 0.5144, 0.4307], ["O", "2i", 0.3341, 0.0324, 0.3393], ["H", "2i", 0.0511, 0.017, 0.7782], ["H", "2i", 0.1813, 0.1985, 0.9255], ["H", "2i", 0.236, 0.8129, 0.9682], ["H", "2i", 0.234, 0.9575, 0.5692], ["H", "2i", 0.4194, 0.3987, 0.4448], ["H", "2i", 0.49, 0.0598, 0.3182]], "relaxed_in": "r²SCAN", "starting_structure": "a calculated one from the Materials Project"}, "values": {"mean_charges_e": {"Sr": 1.68, "Zn": 1.31, "O": -1.3, "H": 0.59}, "charges_of_unlike_sites_e": {"H1": 0.63, "H2": 0.56, "H3": 0.58, "H4": 0.63, "H5": 0.56, "H6": 0.57}, "mean_basin_volumes_Å3": {"Sr": 17.4, "Zn": 11.8, "O": 17.4, "H": 2.2}}, "ground_state": {"method": "r²SCAN", "program": "our DFT code", "energy_above_hull_meV_per_atom": 0, "magnetic_order": "none"}, "run_times": {"this_property": ["Our DFT code, r²SCAN single point with Bader charges (26 atoms, 144 k-points): 13 s on 16 vCPUs (AMD EPYC)."]}}